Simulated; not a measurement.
{"formula": "NaNpTiO5", "space_group": "C2/c", "property": "band gap", "method": {"name": "HSE06, without phonons or spin–orbit coupling", "program": "dft", "known_error": "We have no test on such magnets, and in our tests on four magnetic dioxides of actinides HSE06 missed the measured gap by 0.3 eV on average."}, "notes": ["The least direct gap is taken within one spin.", "Spin–orbit coupling, which is left out, splits a partly filled f shell, and may change this gap markedly.", "Coordinates of k are in the reciprocal axes of the conventional cell.", "The remaining notes are on the crystal's structure and ground state.", "A partly filled 5f shell has several states in r²SCAN, and a calculation can end in one that is up to 0.1 eV per atom above the lowest, with another gap and another ranking of the magnetic orders.", "The ground state's moments on neptunium are the spins alone, without the orbital moments that spin–orbit coupling brings. The real moments on neptunium, and their order, may be quite different, or they may vanish.", "r²SCAN puts the filled 5f levels of neptunium too high and the empty ones too low, so the real gap may be much wider than r²SCAN's, as it was by 1.5 to 2 eV in our tests of three dioxides.", "r²SCAN can choose the wrong magnetic order, or give one to a crystal that really has none."], "caution": "The crystal's structure or ground state is in some doubt; see the notes after the results.", "values": {"band_gap_eV": 2.83, "gap_type": "indirect", "valence_top_at": "zone-boundary point k = (0.5, 0.5, 0)", "conduction_bottom_at": "Γ", "least_direct_gap_eV": 2.87, "least_direct_gap_at": "Γ", "band_gap_with_spin_orbit_eV": null}, "structure": {"cell": {"a": 7.847, "b": 9.151, "c": 7.953, "beta": 117.07}, "sites": [["Na", "4e", 0, 0.3227, 0.25], ["Np", "4a", 0, 0, 0], ["Ti", "4e", 0, 0.6627, 0.25], ["O", "4e", 0, 0.0686, 0.25], ["O", "8f", 0.0506, 0.223, 0.5876], ["O", "8f", 0.1927, 0.4618, 0.8796]], "relaxed_in": "r²SCAN", "starting_structure": "a calculated one from the Alexandria database"}, "ground_state": {"method": "r²SCAN", "program": "dft", "energy_above_hull_meV_per_atom": 79, "band_gap_eV": 0.79, "band_gap_with_spin_orbit_eV": 0.6, "magnetic_order": "ferromagnetic", "kind_of_order_is_decided_in_this_method": false}, "notes_on_the_results": {"notes": ["Both edges belong to the majority spin.", "HSE06 with spin–orbit coupling isn't set up here for magnets. The change that the coupling makes in r²SCAN would leave a gap of 2.64 eV, but what it does to this partly filled shell there needn't hold in HSE06.", "The remaining notes are on the crystal's structure and ground state.", "The magnetic order is undecided, since the lowest states are too close to rank with confidence.", "The gap depends on the order: in r²SCAN and on the same k-points, another state, with opposed spins and no net moment, has a gap that is 0.08 eV wider."]}, "run_times": {"this_property": ["HSE06 single point with band energies (16 atoms, 45 k-points, bands at 6 k-points, spin-polarised): 10 min on 16 vCPUs (Intel Xeon).", "PBEsol+U single point, 2 runs (16 atoms, 12 k-points, spin-polarised): 21 to 23 s each on 4 vCPUs (Intel Xeon).", "PBEsol+U search for the lowest filling of the orbitals (16 atoms, 12 k-points, spin-polarised, light settings): 72 s on 4 vCPUs (Intel Xeon).", "HSE06 single point with band energies, with its SCF unconverged, 2 runs (16 atoms, 45 k-points, bands at 6 k-points, spin-polarised): 1.7 to 4.5 min each on 16 vCPUs (Intel Xeon).", "Together these used 4.5 vCPU-hours."]}}